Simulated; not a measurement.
{"material": "amorphous Hf₀.₉Al₀.₁O₁.₁₉N₀.₅₁ on GaP", "family": "amorphous insulators on silicon, germanium and other cubic channels", "design": {"channel": "GaP", "host": "Hf", "guest": "Al", "share": 0.1, "nitrogen": 0.3}, "what": "one cell of amorphous Hf₀.₉Al₀.₁O₁.₁₉N₀.₅₁", "formula": "Al4Hf35N20O46", "method": "Quenched from the melt with the learned potential PET-MAD, which also gave the vibrations, and relaxed with its cell in r²SCAN (our DFT code). The gap with vibrations is from one snapshot, so its difference from the gap at rest is noisy. A gap is at Γ. It passes over one filled level for every 20 anions, and up to as many empty ones that are spread over fewer than ten atoms. The optical permittivity is from r²SCAN in VASP.", "check_against_measurements": {"summary": "This method failed its check, against internal photoemission from one group on 12 channels and photoemission from seven groups on silicon. Between channels, a change in the insulator's conduction edge over the channel's valence edge was 0.68 eV off (root mean square), where 0.5 was allowed and predicting no change gives 0.70. A change of insulator was 0.69 eV off for electrons, against 0.64, and 0.87 for holes, against 0.92. Without silica, both were about twice as far off as predicting no change. Against internal photoemission, the conduction edges of insulators other than silica lay 0.5 eV too low on silicon, on average, and 0.5 eV too high on germanium. Barriers for holes were 0.7 eV too high on average, and Al₂O₃'s and HfO₂'s on silicon 0.9 to 2.3 eV too high. Nine of the alloy channels weren't compared, SiGe among them. The channel's gap, which the barrier for electrons subtracts, is unchecked, as are the density, the permittivity and the bonds.", "properties": {}}, "caveats": ["By our own rule, a cell is partly crystallised if its cations' strongest Bragg peak is over half a perfect crystal's. Glassy ones have 0.15 to 0.4 of it, and some lie between.", "The hybrid's gaps of these glasses can miss those of real films by about 2 eV either way. Silica's is 9.9 eV against a measured 8.9 (Afanas'ev and Stesmans, 2000)."], "quench_ps": 13.8, "partly_crystallised": false, "density_g_cm3": 8.924, "optical_permittivity_zz": 5.03, "gap_ev": {"r2scan": 3.289, "hse06": 4.152, "dielectric_dependent_pbe0": 4.483, "dielectric_dependent_pbe0_with_vibrations": 4.319}, "cations": {"Al": {"anions_around": 4.25, "median_bond_angstrom": 1.807}, "Hf": {"anions_around": 6.171, "median_bond_angstrom": 2.138}}, "largest_force_left_ev_angstrom": 0.017, "structure_from_learned_potential": {"lattice_angstrom": [[11.101, 0.0, 0.0], [0.0, 11.101, 0.0], [0.0, 0.0, 11.101]], "sites_fractional": [["O", 0.6353, 0.7773, 0.0989], ["Al", 0.9717, 0.8889, 0.9484], ["Hf", 0.8402, 0.518, 0.9518], ["Hf", 0.6062, 0.1835, 0.1761], ["Hf", 0.0721, 0.5187, 0.5544], ["Hf", 0.0131, 0.1492, 0.8197], ["N", 0.2776, 0.0434, 0.4882], ["O", 0.3579, 0.7678, 0.3418], ["O", 0.8198, 0.8807, 0.0089], ["N", 0.4244, 0.545, 0.4631], ["O", 0.3683, 0.0952, 0.7496], ["O", 0.4949, 0.596, 0.2275], ["Hf", 0.8612, 0.0412, 0.1162], ["Hf", 0.7729, 0.0048, 0.6494], ["N", 0.0583, 0.2929, 0.9148], ["Hf", 0.1024, 0.6666, 0.9909], ["Al", 0.9113, 0.761, 0.7077], ["Hf", 0.7008, 0.1839, 0.8629], ["Al", 0.3671, 0.3111, 0.1621], ["Hf", 0.3761, 0.4514, 0.6087], ["O", 0.8863, 0.1152, 0.5318], ["O", 0.6755, 0.6299, 0.5486], ["O", 0.3095, 0.4167, 0.2655], ["N", 0.7284, 0.5693, 0.7954], ["N", 0.7794, 0.1289, 0.2777], ["Hf", 0.7994, 0.7205, 0.1669], ["Hf", 0.4273, 0.6829, 0.9474], ["O", 0.5355, 0.2694, 0.8608], ["O", 0.8465, 0.1354, 0.7641], ["Hf", 0.6049, 0.7092, 0.7188], ["N", 0.6752, 0.7116, 0.3263], ["O", 0.7562, 0.3008, 0.6326], ["Hf", 0.5223, 0.8032, 0.2393], ["O", 0.8648, 0.9007, 0.2315], ["O", 0.7585, 0.8135, 0.6752], ["Hf", 0.1097, 0.2174, 0.0765], ["O", 0.218, 0.8058, 0.5793], ["Hf", 0.5818, 0.4493, 0.8327], ["Hf", 0.7787, 0.4884, 0.6271], ["O", 0.2264, 0.0966, 0.983], ["O", 0.7912, 0.9207, 0.4615], ["O", 0.5679, 0.4203, 0.6517], ["N", 0.209, 0.3556, 0.5324], ["Hf", 0.2758, 0.1924, 0.6118], ["Hf", 0.1551, 0.3389, 0.3538], ["N", 0.4589, 0.819, 0.6366], ["N", 0.5633, 0.7939, 0.8734], ["O", 0.2593, 0.5788, 0.9395], ["O", 0.066, 0.3779, 0.1775], ["Hf", 0.6475, 0.0333, 0.3902], ["O", 0.2792, 0.9593, 0.2027], ["O", 0.4413, 0.186, 0.0915], ["N", 0.6367, 0.0918, 0.5603], ["O", 0.0451, 0.1972, 0.3971], ["O", 0.0274, 0.0913, 0.198], ["Hf", 0.3747, 0.1888, 0.9154], ["O", 0.556, 0.1886, 0.3541], ["Hf", 0.317, 0.5931, 0.3078], ["Hf", 0.604, 0.2716, 0.5278], ["O", 0.5806, 0.9842, 0.1857], ["O", 0.9084, 0.6683, 0.323], ["O", 0.95, 0.3972, 0.6171], ["Hf", 0.8841, 0.2931, 0.4794], ["N", 0.9501, 0.6313, 0.0845], ["N", 0.7192, 0.4095, 0.4391], ["N", 0.3099, 0.8131, 0.8562], ["O", 0.7467, 0.3639, 0.908], ["O", 0.2105, 0.5513, 0.6783], ["O", 0.1115, 0.8482, 0.0217], ["O", 0.2378, 0.212, 0.2325], ["Hf", 0.1864, 0.0497, 0.3159], ["Hf", 0.6315, 0.9309, 0.9938], ["Hf", 0.3116, 0.7125, 0.7081], ["Hf", 0.3725, 0.8792, 0.4838], ["O", 0.4276, 0.276, 0.5611], ["N", 0.9241, 0.6398, 0.5916], ["O", 0.0304, 0.5283, 0.8842], ["O", 0.2772, 0.329, 0.0184], ["N", 0.9823, 0.0531, 0.9664], ["N", 0.0687, 0.9347, 0.4039], ["O", 0.9774, 0.7619, 0.8522], ["O", 0.9895, 0.428, 0.3946], ["N", 0.4518, 0.5912, 0.7568], ["Hf", 0.4696, 0.9456, 0.7788], ["Hf", 0.5992, 0.5513, 0.3958], ["Al", 0.5813, 0.5037, 0.1226], ["Hf", 0.111, 0.9512, 0.5748], ["N", 0.7348, 0.5487, 0.0972], ["O", 0.5027, 0.5165, 0.985], ["O", 0.1244, 0.107, 0.6819], ["O", 0.4463, 0.0026, 0.9577], ["N", 0.7093, 0.1163, 0.0293], ["O", 0.1548, 0.5678, 0.3933], ["Hf", 0.9217, 0.0349, 0.3686], ["Hf", 0.1848, 0.4228, 0.8741], ["N", 0.6431, 0.0139, 0.8042], ["O", 0.5271, 0.9031, 0.3974], ["Hf", 0.0261, 0.5531, 0.238], ["O", 0.3963, 0.7862, 0.0922], ["Hf", 0.8077, 0.7374, 0.4569], ["Hf", 0.2823, 0.9237, 0.0282], ["O", 0.2975, 0.318, 0.7738], ["O", 0.5399, 0.3614, 0.1782], ["O", 0.1777, 0.6249, 0.1674], ["O", 0.9605, 0.9113, 0.6677]]}, "structure_after_r2scan": {"lattice_angstrom": [[11.028, 0.04, -0.069], [0.04, 11.139, -0.079], [-0.069, -0.079, 11.167]], "sites_fractional": [["O", 0.631, 0.7724, 0.0983], ["Al", 0.9704, 0.8894, 0.9485], ["Hf", 0.8425, 0.5157, 0.9517], ["Hf", 0.6078, 0.188, 0.1779], ["Hf", 0.0712, 0.5207, 0.5508], ["Hf", 0.0137, 0.1466, 0.8228], ["N", 0.2782, 0.0443, 0.4904], ["O", 0.3569, 0.7641, 0.3424], ["O", 0.8191, 0.8799, 0.011], ["N", 0.4255, 0.5414, 0.4607], ["O", 0.3695, 0.0971, 0.7506], ["O", 0.4936, 0.5948, 0.2257], ["Hf", 0.86, 0.0398, 0.1189], ["Hf", 0.7744, 0.0077, 0.6493], ["N", 0.0548, 0.2906, 0.9197], ["Hf", 0.1031, 0.6678, 0.9932], ["Al", 0.9119, 0.7625, 0.7074], ["Hf", 0.7007, 0.1817, 0.8688], ["Al", 0.3661, 0.3077, 0.1632], ["Hf", 0.3756, 0.4537, 0.6054], ["O", 0.8974, 0.1125, 0.534], ["O", 0.6766, 0.6291, 0.5465], ["O", 0.3116, 0.4134, 0.2667], ["N", 0.731, 0.5679, 0.7955], ["N", 0.7801, 0.1318, 0.28], ["Hf", 0.7977, 0.7194, 0.1686], ["Hf", 0.43, 0.6839, 0.9469], ["O", 0.5349, 0.2703, 0.8643], ["O", 0.8456, 0.1396, 0.7645], ["Hf", 0.6053, 0.7094, 0.7177], ["N", 0.673, 0.7155, 0.3276], ["O", 0.7621, 0.3016, 0.6228], ["Hf", 0.5188, 0.8045, 0.2401], ["O", 0.8626, 0.9011, 0.2333], ["O", 0.7584, 0.8144, 0.671], ["Hf", 0.1064, 0.2136, 0.0789], ["O", 0.2159, 0.8105, 0.5816], ["Hf", 0.5834, 0.4487, 0.8308], ["Hf", 0.7803, 0.4887, 0.625], ["O", 0.225, 0.0969, 0.9802], ["O", 0.7909, 0.9235, 0.4607], ["O", 0.573, 0.4207, 0.6517], ["N", 0.2112, 0.3562, 0.5312], ["Hf", 0.2746, 0.1939, 0.6131], ["Hf", 0.1558, 0.3401, 0.3538], ["N", 0.4578, 0.8188, 0.6368], ["N", 0.5647, 0.796, 0.8716], ["O", 0.26, 0.5791, 0.9384], ["O", 0.0627, 0.3756, 0.1766], ["Hf", 0.6451, 0.0332, 0.3875], ["O", 0.2823, 0.9622, 0.2027], ["O", 0.4411, 0.1832, 0.0937], ["N", 0.6417, 0.0959, 0.556], ["O", 0.0489, 0.1969, 0.3959], ["O", 0.0261, 0.0909, 0.1987], ["Hf", 0.3752, 0.1883, 0.9163], ["O", 0.5518, 0.188, 0.3529], ["Hf", 0.3155, 0.5909, 0.3035], ["Hf", 0.6028, 0.2734, 0.5243], ["O", 0.5812, 0.9804, 0.1861], ["O", 0.9071, 0.6673, 0.3244], ["O", 0.9533, 0.3995, 0.6136], ["Hf", 0.8858, 0.2905, 0.4772], ["N", 0.9497, 0.6341, 0.0851], ["N", 0.7166, 0.4096, 0.4344], ["N", 0.3085, 0.8129, 0.8578], ["O", 0.7483, 0.3632, 0.9076], ["O", 0.212, 0.5569, 0.669], ["O", 0.1109, 0.8494, 0.0231], ["O", 0.2375, 0.2113, 0.2313], ["Hf", 0.1889, 0.0512, 0.3172], ["Hf", 0.6303, 0.927, 0.9975], ["Hf", 0.3099, 0.7144, 0.7086], ["Hf", 0.3689, 0.8765, 0.4841], ["O", 0.4287, 0.2759, 0.5691], ["N", 0.9247, 0.6406, 0.591], ["O", 0.0288, 0.5265, 0.8895], ["O", 0.2775, 0.3287, 0.0217], ["N", 0.9788, 0.0536, 0.9682], ["N", 0.0725, 0.9347, 0.4012], ["O", 0.9763, 0.7619, 0.8528], ["O", 0.9872, 0.4253, 0.393], ["N", 0.4527, 0.5919, 0.757], ["Hf", 0.4708, 0.9479, 0.7782], ["Hf", 0.5995, 0.5516, 0.394], ["Al", 0.5827, 0.5036, 0.1215], ["Hf", 0.1092, 0.9557, 0.5739], ["N", 0.7387, 0.5456, 0.101], ["O", 0.5075, 0.5193, 0.9827], ["O", 0.1259, 0.1077, 0.6845], ["O", 0.4463, 0.003, 0.956], ["N", 0.7062, 0.1144, 0.0328], ["O", 0.1545, 0.5609, 0.3886], ["Hf", 0.9227, 0.0331, 0.369], ["Hf", 0.1844, 0.4188, 0.8835], ["N", 0.644, 0.0152, 0.8018], ["O", 0.5206, 0.9075, 0.3974], ["Hf", 0.0228, 0.5508, 0.236], ["O", 0.3938, 0.787, 0.0909], ["Hf", 0.8064, 0.74, 0.4577], ["Hf", 0.2822, 0.9254, 0.0273], ["O", 0.2913, 0.3175, 0.7782], ["O", 0.5407, 0.3623, 0.1752], ["O", 0.1771, 0.6203, 0.1661], ["O", 0.9623, 0.911, 0.6693]]}, "run_times": ["r²SCAN and HSE06 on the channel's crystal in our DFT code (8 atoms): 15 s on 16 vCPUs (AMD EPYC).", "melt, quench and vibrations of the glass with PET-MAD, 6 runs (105 atoms): 884 to 3,028 s each on 4 vCPUs (AMD EPYC, Intel Xeon).", "r²SCAN relaxation of the glass in our DFT code, 6 runs (105 atoms): 165 to 512 s each on 16 vCPUs (AMD EPYC, Intel Xeon).", "levels of the glass in our DFT code, once with HSE06 and twice with dielectric-dependent PBE0, 6 runs (105 atoms): 536 to 952 s each on 16 vCPUs (AMD EPYC, Intel Xeon).", "melt and quench of the insulator on the channel with PET-MAD, 10 runs (225 atoms): 927 to 1,206 s each on 16 vCPUs (AMD EPYC).", "r²SCAN relaxation of the stack in our DFT code, 10 runs (225 atoms): 258 to 734 s each on 16 vCPUs (AMD EPYC, Intel Xeon)."]}